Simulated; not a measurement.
{"formula": "Ta2VSe6", "space_group": "C2/m", "property": "magnetic ground state among collinear orders", "method": {"name": "r²SCAN+rVV10", "program": "dft", "known_error": "On metals of V to Ni other than oxides and halides in our tests, it told rightly whether a magnet has a net moment or is an antiferromagnet in 82 of 96, made strong magnets' net moments 14% too large on average, and gave moments to 13 of 22 that have no magnetic order. Its competing phases and elements may have used one too. Put on one zero, their energies agreed within 0.13 meV per atom in nine of ten, but about one magnetic run in fifty ended in another state."}, "notes": ["The moments are spins alone, and a site's is that within a sphere whose radius is about 0.4 of its atom's shortest bond.", "The values with spin–orbit coupling rest on a further run, with no atom moved and the spins started along c. All the others leave it out.", "Without a U, r²SCAN+rVV10 can turn an insulating sulfide or selenide with moments into a metal, as r²SCAN did GaV₄S₈ in our tests, though most such metals had no gap in HSE06 either.", "r²SCAN+rVV10 can give a metal moments that are too large, or that the real one lacks, and can choose the wrong order."], "caution": "Some of these results are doubtful; see the notes after them.", "values": {"magnetic_order": "antiferromagnetic", "kind_of_order_is_decided_in_this_method": true, "net_moment_μB_per_formula_unit": 0.0, "site_moments_μB": {"V": [1.94, -1.94]}, "with_spin_orbit": {"sizes_of_spin_moments_μB": {"V": 1.95}}, "without_it_on_the_same_k_points": {"sizes_of_spin_moments_μB": {"V": 1.94}}, "list_of_orders": [{"order": "spins opposed in all of the V–V pairs at 3.56 Å, half at 7.51 Å and half at 8.35 Å", "energy_meV_per_magnetic_atom": -79}, {"order": "spins opposed in all of the V–V pairs at 3.56 Å, none at 7.51 Å and half at 8.35 Å", "energy_meV_per_magnetic_atom": -78}, {"order": "the ground state's order (spins opposed in all of the V–V pairs at 3.56 Å, all at 7.51 Å and half at 8.35 Å)", "energy_meV_per_magnetic_atom": -78}, {"order": "spins opposed in half of the V–V pairs at 3.56 Å, none at 7.51 Å and 1/4 at 8.35 Å", "energy_meV_per_magnetic_atom": -43}, {"order": "parallel spins", "energy_meV_per_magnetic_atom": 0}]}, "structure": {"cell": {"a": 16.34, "b": 3.529, "c": 7.545, "beta": 108.63}, "sites": [["Ta", "4i", 0.3499, 0, 0.6862], ["V", "2a", 0, 0, 0], ["Se", "4i", 0.1649, 0, 0.0792], ["Se", "4i", 0.1719, 0, 0.577], ["Se", "4i", 0.5059, 0, 0.7521]], "relaxed_in": "r²SCAN+rVV10", "starting_structure": "a calculated one from the Alexandria database"}, "ground_state": {"method": "r²SCAN+rVV10", "program": "dft", "energy_above_hull_meV_per_atom": 0}, "notes_on_the_results": {"notes": ["By their coarse meshes of k-points, the list's energies can be several meV off.", "Spins are opposed in all of the V–V pairs at 3.53 Å. The spins form alternating (1 1 −1) layers, 3.2 Å apart.", "This is the lowest state found from 14 collinear starts. The list's distances and energies, per V, are from rougher runs with fewer k-points, on the structure relaxed from parallel spins. With the two compared states relaxed and with the full k-points, this state lies 98 meV per V below parallel spins. The order that is lowest in the list ends 0.8 meV per V above this one. The list leaves out further states, from −42 up.", "In its magnetic order, a distortion strains the crystal by up to 0.3% and shifts atoms by up to 0.07 Å, which is averaged out in the structure that is given."]}}